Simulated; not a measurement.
{"formula": "Ba2CoN2", "space_group": "C2/m", "property": "relaxed structure and formation energy", "method": {"name": "r²SCAN", "program": "dft", "known_error": "On compounds other than oxides and halides in our tests, it missed measured formation enthalpies by 0.06 eV per atom and volumes by 1.6% on average. Its competing phases and elements may have used any of our builds. Put on one zero, their energies agreed within 0.13 meV per atom in nine of ten, but about one magnetic run in fifty ended in another state."}, "notes": ["A learned potential took the relaxation's first steps, and DFT finished it. No distortion of lower symmetry was looked for, except any that an order of spins or orbitals brings, so the crystal may be unstable against one.", "The hull is built from a list of measured and predicted phases of these elements, in the same method. Most of those were relaxed by a learned potential and then loosely by DFT, which in a few left the potential's cell as it was.", "In our tests the cohesive energies of 22 transition metals missed by 0.4 eV per atom on average, and a compound carries its elements' errors in proportion.", "A label such as Ba1 counts that element's sites, in the structure's order.", "The formation energy is relative to bcc Ba, ferromagnetic fcc Co (lower in r²SCAN than its usual form) and N₂ molecules.", "r²SCAN can choose the wrong magnetic order, or give one to a crystal that really has none."], "caution": "Some of these results are doubtful; see the notes after them.", "values": {"formation_energy_eV_per_atom": -0.553, "energy_above_hull_meV_per_atom": 45, "cohesive_energy_eV_per_atom": 4.23, "band_gap_eV": 0.22, "gap_is_direct": false, "least_direct_gap_eV": 0.26, "density_g_per_cm3": 5.88, "volume_Å3_per_atom": 20.41, "magnetic_order": "antiferromagnetic", "kind_of_order_is_decided_in_this_method": true, "net_moment_μB_per_formula_unit": 0.0, "dimensions_of_bonding": 3, "is_polar": false, "nearest_neighbours_Å": {"Co–N": 1.81, "Ba–N": 2.61}, "neighbours": {"Ba1": "4 N (1 at 2.64, 1 at 2.77 and 2 at 2.92 Å) [BaN₄, with angles of 88, 89, 103 and 154°]", "Ba2": "5 N (4 at 2.61 to 2.85 and 1 at 3.36 Å) and 1 Co at 3.18 Å", "Co": "3 N (1 at 1.81, 1 at 1.83 and 1 at 1.96 Å) and 1 Co at 2.36 Å [distorted CoN₃ trigonal plane]", "N1": "1 Co at 1.83 Å and 5 Ba at 2.64 to 2.85 Å", "N2": "2 Co at 1.81 and 1.96 Å (77° apart) and 4 Ba (1 at 2.61, 2 at 2.92 and 1 at 3.36 Å)"}, "shortest_distances_of_other_pairs_Å": {"Ba–Ba": 3.69}, "lowest_mixture_of_other_formulas": [{"formula": "Ba3CoN3", "space_group": "P6_3/m", "share_of_atoms": 0.7, "formation_energy_eV_per_atom": -0.617, "structure_is_from": "the Materials Project"}, {"formula": "BaCoN", "space_group": "Pnma", "share_of_atoms": 0.3, "formation_energy_eV_per_atom": -0.553, "structure_is_from": "the Materials Project"}], "energy_above_that_mixture_meV_per_atom": 45}, "structure": {"cell": {"a": 11.787, "b": 5.692, "c": 7.65, "beta": 127.31}, "sites": [["Ba", "4i", 0.0659, 0, 0.3018], ["Ba", "4i", 0.3142, 0, 0.908], ["Co", "4i", 0.3743, 0, 0.3737], ["N", "4i", 0.194, 0, 0.1138], ["N", "4i", 0.4779, 0, 0.6701]], "relaxed_in": "r²SCAN", "before_relaxation": {"source": "a calculated one from the Alexandria database", "space_group": "C2/m", "cell": {"a": 12.186, "b": 5.668, "c": 8.12, "beta": 130.31}, "sites": [["Ba", "4i", 0.0739, 0, 0.3009], ["Ba", "4i", 0.3056, 0, 0.915], ["Co", "4i", 0.3781, 0, 0.3665], ["N", "4i", 0.1889, 0, 0.1113], ["N", "4i", 0.4802, 0, 0.6565]]}}, "notes_on_the_results": {"notes": ["Through its 4 N, Ba1 shares edges with 5 Ba, and corners with 4 Ba (Ba–N–Ba 86 to 178°) and 6 Co. Through its 5 N, Ba2 shares edges with 7 Ba and 1 Co, and corners with 4 Ba (Ba–N–Ba 86 to 178°) and 5 Co. Through its 3 N, Co shares edges with 1 Ba and 1 Co, and corners with 11 Ba.", "Another structure of this formula, one from the Materials Project in space group I4/mmm, lies 20 meV per atom below the crystal. That structure has a formation energy of −0.573 eV per atom and 22.0 Å³ per atom, and is listed with 5 atoms in its primitive cell. On its own mesh of k-points, that structure's gap is zero in r²SCAN (a full calculation may find another magnetic order, and a gap that differs by about 1 eV).", "The band gap is indirect, from Γ to a point near k = (1, 0.15, −0.5). The least direct gap lies at the zone-boundary point k = (1, 0, −0.5). Here k is in the reciprocal axes of the conventional cell.", "Calculated moments can open a gap as narrow as this crystal's in one that is really a metal, as r²SCAN's do in TaSe₂, though a real gap may also be wider."]}, "run_times": {"relaxation_and_ground_state": ["The learned potential PET-OMat, first guess at the structure, which DFT may not use (10 atoms): 8 s on 4 vCPUs (AMD EPYC).", "r²SCAN single point, 4 runs (10 atoms): from 13 s (45 k-points, spin-polarised) to 15 s (240 k-points, light settings) on 4 vCPUs (AMD EPYC), summing to 57 s.", "r²SCAN single point, 34 runs (spin-polarised): from 9 s (10 atoms, 240 k-points, light settings) to 46 s (20 atoms, 120 k-points, light settings) on 16 vCPUs (AMD EPYC), summing to 10 min.", "r²SCAN relaxation, 6 runs (spin-polarised): from 19 s (10 atoms, 192 k-points, 6 steps) to 73 s (20 atoms, 120 k-points, 10 steps) on 16 vCPUs (AMD EPYC), summing to 3.4 min.", "r²SCAN single point with band energies, 3 runs (10 atoms, 200 k-points, spin-polarised): from 12 s (bands at 26 k-points) to 43 s (bands at 186 k-points) on 16 vCPUs (AMD EPYC), summing to 74 s.", "Together these used 4.1 vCPU-hours."]}}